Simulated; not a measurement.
{"formula": "FeTiO3", "space_group": "R-3", "property": "how the gap and the moments change with volume and pressure", "method": {"name": "a calculation under pressure, starting from the crystal as relaxed in vdW-DF-cx", "program": "VASP 6.6.1", "run_in": "vdW-DF-cx", "as_run": ["VASP calculated the response to pressure, in vdW-DF-cx."], "in_general": "The crystal is held at 2% less and more volume, or 1% if its gap is narrow, with its shape and atoms relaxed, in the ground state's own method and magnetic order. The gap is that method's own, and not a hybrid's. No slope counts where the two sides differ widely, as when another band edge or spin state takes over. Our DFT code or VASP gives each cell's forces, stress, moments and levels. Our DFT code relaxes the atoms, and our own scripts do so for VASP, whose stress they correct for its cutoff. They also choose the cells and take differences.", "caveats": ["The ground state's runs didn't search the filling of the open d or f shell, so a state of lower energy, perhaps with a gap, may have been missed."]}, "structure": {"cell": {"a": 5.037, "c": 13.888}, "sites": [["Fe", "6c", 0, 0, 0.1486], ["Ti", "6c", 0, 0, 0.3517], ["O", "18f", 0.0168, 0.3639, 0.92]], "relaxed_in": "vdW-DF-cx", "starting_structure": "a measured one from the Crystallography Open Database"}, "values": {"gap's_slope_with_the_logarithm_of_the_volume_in_eV": null, "gap's_slope_with_pressure_in_meV_per_GPa": null, "least_direct_gap's_slope_with_the_logarithm_of_the_volume_in_eV": null, "growth_of_the_moments_for_1%_more_volume_in_%": 0.02, "bulk_modulus_under_hydrostatic_pressure_in_GPa": 199}, "notes_on_the_results": {"notes": ["VASP calculated the response to pressure, in vdW-DF-cx.", "Under pressure: with 2% less and more volume (steps of 0.02 in ln V), and the shape and atoms relaxed, in the same magnetic order, the pressure changes by +4.16 and −3.78 GPa, which is a bulk modulus of 199 GPa. Each 1% of volume changes a by 0.28% and c by 0.45%.", "The integral of the spin density's size, which is 0.81 μB per atom, changes by −0.06% when squeezed and by +0.04% when stretched, so d ln m/d ln V is 0.02. The net moment doesn't change."]}, "run_times": {"this_calculation": ["The learned potential PET-OMat, finite-difference Hessian to precondition DFT's relaxation, 5 runs (10 atoms): 9 to 11 s each on 4 vCPUs (Intel Xeon), summing to 50 s.", "VASP, vdW-DF-cx relaxation in a fixed cell, 5 runs (10 atoms, 10×10×10 k-mesh, spin-polarised): from 8.5 min (2 steps) to 23 min (4 steps) on 16 vCPUs, summing to 76 min.", "Together these used 20 vCPU-hours."]}}